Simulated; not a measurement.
{"formula": "C8H13BaCoNO10", "space_group": "P-1", "property": "band gap", "method": {"name": "HSE06, without phonons or spin–orbit coupling", "program": "dft", "known_error": "In our tests on 44 magnetic insulators of 3d metals, HSE06 missed the measured gap, mostly an edge of absorption, by 0.7 eV on average, and was usually too wide."}, "notes": ["The least direct gap is taken within one spin.", "Excitations within a partly filled d shell can absorb light far below this gap.", "Coordinates of k are in the reciprocal axes of the conventional cell.", "The remaining notes are on the crystal's structure and ground state.", "r²SCAN+U+rVV10 can choose the wrong magnetic order, or give one to a crystal that really has none."], "caution": "The crystal's structure or ground state is in some doubt; see the notes after the results.", "structure": {"cell": {"a": 9.278, "b": 9.501, "c": 9.546, "alpha": 61.59, "beta": 62.6, "gamma": 63.8}, "sites": [["Ba", "2i", 0.25, 0.1417, 0.0178], ["Co", "2i", 0.1844, 0.9244, 0.708], ["C", "2i", 0.0396, 0.7748, 0.3162], ["C", "2i", 0.1987, 0.6346, 0.2957], ["C", "2i", 0.2012, 0.5864, 0.9254], ["C", "2i", 0.3556, 0.5699, 0.7723], ["C", "2i", 0.3971, 0.8616, 0.3987], ["C", "2i", 0.4262, 0.8476, 0.8555], ["C", "2i", 0.4886, 0.2611, 0.4934], ["C", "2i", 0.4841, 0.2864, 0.2248], ["O", "2i", 0.0531, 0.9236, 0.2352], ["O", "2i", 0.0123, 0.1875, 0.3292], ["O", "2i", 0.1137, 0.733, 0.9275], ["O", "2i", 0.1008, 0.2524, 0.5914], ["O", "2i", 0.1304, 0.4321, 0.7366], ["O", "2i", 0.1653, 0.4568, 0.0387], ["O", "2i", 0.2678, 0.9668, 0.4595], ["O", "2i", 0.3044, 0.9688, 0.8098], ["O", "2i", 0.4386, 0.8591, 0.2561], ["O", "2i", 0.48, 0.8352, 0.9599], ["N", "2i", 0.422, 0.7146, 0.6857], ["H", "2i", 0.018, 0.4654, 0.8162], ["H", "2i", -0.0193, 0.294, 0.3408], ["H", "2i", 0.1148, 0.3842, 0.6755], ["H", "2i", 0.0922, 0.1089, 0.3922], ["H", "2i", 0.1743, 0.5141, 0.3763], ["H", "2i", 0.2511, 0.644, 0.1642], ["H", "2i", 0.2912, 0.6515, 0.3225], ["H", "2i", 0.3116, 0.5622, 0.6884], ["H", "2i", 0.3611, 0.2653, 0.3104], ["H", "2i", 0.3866, 0.2066, 0.5381], ["H", "2i", 0.4294, 0.3786, 0.5185], ["H", "2i", 0.451, 0.4517, 0.809], ["H", "2i", 0.457, 0.4073, 0.1272]], "relaxed_in": "r²SCAN+U+rVV10 (U = 2.3 eV on Co)", "starting_structure": "a measured one from the Crystallography Open Database"}, "values": {"band_gap_eV": 4.89, "gap_type": "between opposite spins", "valence_top_at": "Γ", "conduction_bottom_at": "zone-boundary point k = (0, 0.5, 0)", "least_direct_gap_eV": 5.1, "least_direct_gap_at": "zone-boundary point k = (0, 0.5, 0)", "sizes_of_the_largest_moments_within_atomic_spheres_μB": {"Co": 2.58}}, "ground_state": {"method": "r²SCAN+U+rVV10", "program": "dft", "energy_above_hull_meV_per_atom": 107, "band_gap_eV": 3.65, "magnetic_order": "ferromagnetic", "kind_of_order_is_decided_in_this_method": false}, "notes_on_the_results": {"notes": ["The valence top is in the majority spin, and the conduction bottom in the other.", "The remaining notes are on the crystal's structure and ground state.", "The crystal's relaxation moved far from the starting structure.", "Its volume ends 8% smaller than in the measured structure from which it began.", "The lowest calculated mixture of competing phases rests on the fitted energy of Co, with which that metal's compounds are usually off by 0.1 eV for each of its atoms, and seldom by over 0.3. Alloys and other metal-rich compounds of Co are left out in r²SCAN+U+rVV10, and one of them might lower the mixture.", "The magnetic order is undecided, since the lowest states are too close to rank with confidence.", "The gap depends on the order: in r²SCAN+U+rVV10 and on the same k-points, another state, with opposed spins and no net moment, has a gap that is 0.16 eV wider."]}, "run_times": {"this_property": ["HSE06 single point with band energies (68 atoms, 12 k-points, bands at 6 k-points, spin-polarised): 88 s on 32 vCPUs (Intel Xeon)."]}}